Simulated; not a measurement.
{"formula": "LaYSc", "space_group": "P4/nmm", "property": "magnetic ground state among collinear orders", "method": {"name": "r²SCAN", "program": "dft", "known_error": "On metals with no moment on V to Ni or in an f shell in our tests, it told rightly whether a magnet has a net moment or is an antiferromagnet in 4 of 7, gave moments to 7 of 18 that have no magnetic order, and made weak magnets' moments several times too large. Its competing phases and elements may have used any of our builds. Put on one zero, their energies agreed within 0.13 meV per atom in nine of ten, but about one magnetic run in fifty ended in another state."}, "notes": ["The moments are spins alone, and a site's is that within a sphere whose radius is about 0.4 of its atom's shortest bond."], "caution": "Some of these results are doubtful; see the notes after them.", "values": {"magnetic_order": "antiferromagnetic", "kind_of_order_is_decided_in_this_method": false, "net_moment_μB_per_formula_unit": 0.0, "site_moments_μB": {"La": [0.07, -0.07], "Y": [0.2, -0.2], "Sc": [0.12, -0.12]}, "list_of_orders": [{"order": "the ground state's order (spins opposed in all of the Y–Y pairs at 6.45 Å)", "energy_meV_per_magnetic_atom": -1.0}, {"order": "parallel spins (0.3 μB on Y)", "energy_meV_per_magnetic_atom": 0}, {"order": "spins opposed in all of the La–La pairs at 3.72 Å and none of the Y–Y pairs at 6.45 Å (0.2 μB on only half of the Y)", "energy_meV_per_magnetic_atom": 17.3}]}, "structure": {"origin_choice": 2, "cell": {"a": 3.781, "c": 13.575}, "sites": [["La", "2c", 0.25, 0.25, 0.0961], ["Y", "2c", 0.25, 0.25, 0.7121], ["Sc", "2c", 0.25, 0.25, 0.4424]], "relaxed_in": "r²SCAN", "starting_structure": "a calculated one from the Alexandria database"}, "ground_state": {"method": "r²SCAN", "program": "dft", "energy_above_hull_meV_per_atom": 53}, "notes_on_the_results": {"notes": ["By their coarse meshes of k-points, the list's energies can be several meV off.", "The magnetic order is undecided, since the lowest states are too close to rank with confidence. One of them has a net moment of 0.3 μB per formula unit, and the values are for another. Spins are opposed in all of the Sc–Sc pairs at 3.10 Å and in all of the Sc–Y pairs at 3.40 Å. DFT often gives a metal weak moments that the real one lacks, so this one's may not be real.", "This is the lowest state found from eight collinear starts. The list's distances and energies, per Y or Sc atom, are from rougher runs with fewer k-points, on the structure relaxed from parallel spins. With the two compared states relaxed and with the full k-points, this state lies 2.5 meV per Y or Sc atom below parallel spins. The list leaves out the state without moments, which lies at +21."]}}